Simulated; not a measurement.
{"formula": "MnIn3O6", "space_group": "R-3", "property": "relaxed structure and formation energy", "method": {"name": "r²SCAN+U (U = 1.7 eV on Mn)", "program": "dft", "known_error": "On oxides and halides with a U in our tests, it missed measured formation enthalpies by 0.03 eV per atom and volumes by 1% on average. Its competing phases and elements may have used any of our builds. Put on one zero, their energies agreed within 0.13 meV per atom in nine of ten, but about one magnetic run in fifty ended in another state."}, "notes": ["A learned potential took the relaxation's first steps, and DFT finished it. No distortion of lower symmetry was looked for, except any that an order of spins or orbitals brings, so the crystal may be unstable against one.", "The hull is built from a list of measured and predicted phases of these elements, in the same method. Most of those were relaxed by a learned potential and then loosely by DFT, which in a few left the potential's cell as it was.", "The energies of the metals with a U, and of O₂, F₂ and Cl₂, each have a shift that is fitted to measured formation enthalpies.", "A label such as Mn1 counts that element's sites, in the structure's order.", "The formation energy is relative to Mn's fitted energy, tetragonal In and O₂'s fitted energy.", "Our list of phases has no other structure of this formula, so none was compared.", "In our tests on oxides of divalent Mn or Ni, the gap in r²SCAN with a U was mostly too narrow, by up to 1.8 eV.", "r²SCAN+U can choose the wrong magnetic order, or give one to a crystal that really has none."], "caution": "Some of these results are doubtful; see the notes after them.", "structure": {"cell": {"a": 9.092, "c": 10.446}, "sites": [["Mn", "3a", 0, 0, 0], ["Mn", "3b", 0, 0, 0.5], ["In", "18f", 0.0428, 0.268, 0.2053], ["O", "18f", 0.0232, 0.221, 0.4025], ["O", "18f", 0.0311, 0.1801, 0.886]], "relaxed_in": "r²SCAN+U (U = 1.7 eV on Mn)", "before_relaxation": {"source": "a calculated one from the Alexandria database", "space_group": "R-3", "cell": {"a": 9.211, "c": 10.619}, "sites": [["Mn", "3a", 0, 0, 0], ["Mn", "3b", 0, 0, 0.5], ["In", "18f", 0.0426, 0.2678, 0.2061], ["O", "18f", 0.0238, 0.2205, 0.4032], ["O", "18f", 0.031, 0.1807, 0.8847]]}}, "values": {"formation_energy_eV_per_atom": -1.911, "energy_above_hull_meV_per_atom": 48, "band_gap_eV": 0.46, "gap_is_direct": false, "least_direct_gap_eV": 0.67, "density_g_per_cm3": 6.6, "volume_Å3_per_atom": 12.46, "magnetic_order": "ferromagnetic", "kind_of_order_is_decided_in_this_method": true, "net_moment_μB_per_formula_unit": 4.0, "dimensions_of_bonding": 3, "is_polar": false, "nearest_neighbours_Å": {"Mn–O": 1.93, "In–O": 2.09}, "neighbours": {"Mn1": "6 O at 1.93 Å [MnO₆ octahedron, angles 86 to 94°]", "Mn2": "6 O at 2.17 Å [MnO₆ octahedron, angles 80 to 100°]", "In": "6 O at 2.09 to 2.24 Å", "O1": "3 In (1 at 2.09, 1 at 2.14 and 1 at 2.23 Å) and 1 Mn at 2.17 Å", "O2": "1 Mn at 1.93 Å and 3 In (1 at 2.20, 1 at 2.23 and 1 at 2.24 Å)"}, "shortest_distances_of_other_pairs_Å": {"Mn–In": 3.12, "In–In": 3.31}, "lowest_mixture_of_other_formulas": [{"formula": "In2O3", "space_group": "Ia-3", "share_of_atoms": 0.75, "formation_energy_eV_per_atom": -1.94, "structure_is_from": "the Materials Project"}, {"formula": "Mn2O3", "space_group": "Pbca", "share_of_atoms": 0.25, "formation_energy_eV_per_atom": -2.018, "structure_is_from": "the Materials Project"}], "energy_above_that_mixture_meV_per_atom": 48}, "notes_on_the_results": {"notes": ["Through its 6 O, each Mn shares edges with 6 In, and corners with 6 In. Through its 6 O, In shares edges with 2 Mn and 4 In, and corners with 2 Mn and 4 In (In–O–In 125 to 127°).", "Occupations of the d shells' natural orbitals, out of 1 for each spin, with U = 1.7 eV on Mn: Mn1, majority 0.99 × 3, 0.53 × 2 and minority 0.31 × 2, 0.11, 0.09 × 2; Mn2, majority 1.00 × 2, 0.99, 0.97 × 2 and minority 0.10 × 2, 0.03 × 2, 0.02.", "The electrons with a U may settle in several states, and this is the lowest that a search found in this cell.", "The band gap is indirect, from the zone-boundary point k = (0, 1, 0.5) to Γ. Both edges of the gap belong to the majority spin. The least direct gap within one spin lies at the zone-boundary point k = (0.5, 0, 0.5). Here k is in the reciprocal axes of the conventional cell."]}, "run_times": {"relaxation_and_ground_state": ["The learned potential PET-OMat, first guess at the structure, which DFT may not use (20 atoms): 15 s on 4 vCPUs (AMD EPYC).", "r²SCAN+U single point, 12 runs (20 atoms, spin-polarised): from 12 s (3×3×3 k-mesh, light settings) to 55 s (54 k-points) on 4 vCPUs (AMD EPYC), summing to 6.2 min.", "r²SCAN+U single point, 15 runs (spin-polarised): from 8 s (20 atoms, 81 k-points, light settings) to 2.5 min (80 atoms, 40 k-points) on 16 vCPUs (AMD EPYC), summing to 11 min.", "r²SCAN+U search for the lowest filling of the orbitals, 2 runs (20 atoms, 3×3×3 k-mesh, spin-polarised, light settings): 25 to 28 s each on 4 vCPUs (AMD EPYC).", "r²SCAN+U relaxation, 4 runs (spin-polarised): from 17 s (20 atoms, 81 k-points, 7 steps) to 68 s (40 atoms, 40 k-points, 4 steps) on 16 vCPUs (AMD EPYC), summing to 2.4 min.", "r²SCAN+U single point with band energies, 2 runs (20 atoms, 160 k-points, spin-polarised): 16 s (bands at 13 k-points) and 25 s (bands at 79 k-points) on 16 vCPUs (AMD EPYC).", "Together these used 4.1 vCPU-hours."]}}